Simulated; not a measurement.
{"material": "A free film of θ (C2/m) Al2O3 with (010) faces, 9 layers of cations thick, at its crystal's own lattice, bare", "series": ["A free film of θ (C2/m) Al2O3 with (010) faces, at its crystal's own lattice, bare. What changes is the thickness."], "method": "Plane-wave PAW DFT in VASP 6.6.1, with static nuclei and a 600 eV cutoff, on a neutral periodic film of Al36O54 with 14 Å of vacuum and a dipole correction. It was cut from the crystal's r²SCAN+rVV10 structure (indexed on a cell of 11.771, 2.904 and 5.610 Å at 90.0°, 104.0° and 90.0°), with a face of 5.610 × 11.747 Å at 76.4°. Energies are on a 2×1 k-mesh that is shifted off Γ. Levels are on a 2×2 one with Γ, which can miss a band's edge, and so are HSE06's energies, as differences from r²SCAN+rVV10's. One-shot HSE06 is HSE06's energy and levels on r²SCAN+rVV10's orbitals, without self-consistency. There is no vibrational energy, substrate or electrode. The learned potential PET-MAD, with an electrostatic term of ours, relaxed 1859 arrangements of a face on 4 cuts of the crystal, with the inside held, and then 76 whole films. It also relaxed 20 starts made from the forms that like films take at another thickness or strain, in a smaller cell or in a like compound. This film comes from such a start. With steps from PET-MAD, r²SCAN+rVV10 relaxed 9 structures, and this is the lowest that keeps the phase. The others ended +0.29, +0.52, +0.87, +1.04, +1.18, +2.09, +2.25 and +2.31 eV from it. No larger cell was searched, and no other phase unless this film or a like one fell into it. Every atom was free, with no symmetry. The other functionals' values are single points on that structure and on its crystal's. By our own marks, a film keeps its phase if at most a twentieth of its middle layers' bonds break, as few are new, and as vectors they lie within 0.35 Å of the crystal's on average. A bond that moves by over 1.2 Å counts as broken.", "known_errors": ["r²SCAN+rVV10's bare surface energies, as means over Wulff shapes, against 17 measured on oxides, nearly all by calorimetry on powders: 28% off on average (our mark is 25%), and 7 are too large in size; the changes between them are 79% off (mark 50%), and 37 of 49 go the right way. This missed our marks. The measurements disagree too: monoclinic ZrO2 has 3.45 J/m² by its heat of solution (Radha et al., 2009), and 1.93 by that of adsorbing water (Drazin and Castro, 2015).", "r²SCAN+rVV10's shifts of the outer atoms, against 18 from diffraction on TiO2, Al2O3, MgO and ZnO: 64% off on average (our mark is 40%), and 12 are too large in size; 16 of 18 have the right sign. This missed our marks.", "The crystals' ionisation energies in HSE06, one-shot or self-consistent, against 9 from photoemission on oxides and GaN: 7% off on average (our mark is 10%), and 3 are too large in size; the changes between them are 71% off (mark 50%), and 24 of 27 go the right way. This missed our marks.", "A search with twice the effort, from another seed, found a lower form, by over 0.02 J/m², in 0 of 40 bare films that keep their phase. The largest gain was 0.00 J/m², or 0% of their mean surface energy.", "The records give the forms so found, but a film with no such start may have missed as much.", "In PBEsol, Quantum ESPRESSO's energies for each area differ from VASP's by 1.1% on average, in 82 of our bare films.", "On average over the 27 of our bare Al2O3 films that had both, one-shot HSE06 differs from self-consistent HSE06 by 0.2% in the energy for each area, +0.06 eV (+0.8%) in the ionisation energy and -0.01 eV (-0.2%) in the gap."], "thickness_at_the_crystal's_density_nm": 1.31, "r²SCAN+rVV10_phase": "Of the 100 bonds that its middle has as cut, it has broken 0, and it has made 0 new. As vectors they lie 0.05 Å from the crystal's. The coordination there is 4.9. So it keeps its phase.", "energies": {"about": "The film's energy over that of its crystal, for the area of its two faces, so it's their mean.", "surface_energy_J_per_m2": {"r²SCAN+rVV10": 2.147, "r²SCAN": 1.913, "PBEsol": 1.773, "LDA": 2.015, "one-shot HSE06": 1.723, "spread_as_percent_of_the_main_value": 20}, "the_compound's_usual_phase": "α (corundum, R-3c)", "the_film's_energy_over_that_phase's_crystal_meV_per_cation": {"r²SCAN+rVV10": 553.8, "r²SCAN": 479.6, "PBEsol": 488.5, "LDA": 575.4, "one-shot HSE06": 427.9}, "its_own_crystal's_part_of_that_meV_per_cation": {"r²SCAN+rVV10": 76.9, "r²SCAN": 54.6, "PBEsol": 94.7, "LDA": 127.8, "one-shot HSE06": 45.1}}, "r²SCAN+rVV10_stress": {"about": "The film's stress beyond its crystal's, as the mean of its two faces. It's positive where a face would shrink, and x is along the cell's first axis.", "surface_stress_N_per_m": {"xx": -0.4, "yy": 3.43, "xy": 0.57}}, "levels_eV": {"the_top's_vacuum_over_the_bottom's": {"r²SCAN+rVV10": 0.0, "r²SCAN": 0.0, "PBEsol": 0.0, "LDA": 0.0}, "about_the_edges": "Against the vacuum beside each face. The film's own edges are its last filled and first empty levels, wherever in the film they lie. The crystal's edges are those of the bulk, placed by the mean potential at the middle layers' cations, so they leave out surface states and confinement.", "the_film's_own_edges": {"r²SCAN+rVV10": {"top": {"ionisation_energy": 7.29, "electron_affinity": 3.59}, "bottom": {"ionisation_energy": 7.29, "electron_affinity": 3.59}, "gap": 3.7}, "one-shot HSE06": {"top": {"ionisation_energy": 8.13, "electron_affinity": 3.4}, "bottom": {"ionisation_energy": 8.13, "electron_affinity": 3.4}, "gap": 4.73}}, "the_crystal's_edges": {"r²SCAN+rVV10": {"top": {"ionisation_energy": 8.51, "electron_affinity": 2.95}, "bottom": {"ionisation_energy": 8.51, "electron_affinity": 2.94}, "gap": 5.56}, "one-shot HSE06": {"top": {"ionisation_energy": 9.35, "electron_affinity": 2.78}, "bottom": {"ionisation_energy": 9.35, "electron_affinity": 2.78}, "gap": 6.57}}}, "r²SCAN+rVV10_structure": {"about": "Coordinations are Hoppe's effective ones, with their weighted bond lengths. An anion's charge is Bader's, with its hydrogens'. A face's anions are those down to 1.2 Å under its outer layer of cations.", "space_group_within_0.05_A": "P2/m", "its_cut_leaves_two_like_faces": true, "the_crystal": {"coordination": 4.9, "bond_A": 1.85, "bader_charge_e": 2.5, "anions": ["4 O on 3 cations at 1.81 Å, -1.66 e", "2 O on 4 cations at 1.93 Å, -1.68 e"]}, "layers_of_cations_from_the_top": {"coordination": [4.2, 4.5, 4.8, 4.9, 4.9, 4.9, 4.8, 4.5, 4.2], "bond_A": [1.833, 1.811, 1.849, 1.849, 1.849, 1.849, 1.849, 1.811, 1.833], "bader_charge_e": [2.49, 2.49, 2.51, 2.5, 2.5, 2.5, 2.51, 2.49, 2.49]}, "spacings_between_them_A": [1.653, 1.404, 1.475, 1.447, 1.447, 1.475, 1.404, 1.653], "their_changes_from_the_crystal's_percent": [13.9, -3.3, 1.6, -0.4, -0.4, 1.6, -3.3, 13.9], "each_face's_anions_and_any_foreign_ones_inside": {"top": ["2 O on 2 cations at 1.75 Å, -1.62 e", "4 O on 3 cations at 1.85 Å, -1.66 e"], "bottom": ["2 O on 2 cations at 1.75 Å, -1.62 e", "4 O on 3 cations at 1.85 Å, -1.66 e"]}, "cell_A": [[5.61, 0.0, 0.0], [2.755, 11.42, 0.0], [0.0, 0.0, 28.4]], "fractional_positions": {"O": "0.0344 0.8228 0.7531; 0.9630 0.1222 0.7529; 0.8692 0.6271 0.7020; 0.1306 0.3173 0.7020; 0.2448 0.9837 0.7015; 0.7541 0.9609 0.7013; 0.6089 0.7918 0.6554; 0.3904 0.1525 0.6553; 0.2446 0.4729 0.6537; 0.7553 0.4714 0.6537; 0.0756 0.7981 0.6510; 0.9239 0.1464 0.6510; 0.2619 0.9668 0.6034; 0.7377 0.9775 0.6034; 0.4551 0.6328 0.6018; 0.5445 0.3116 0.6018; 0.9008 0.6455 0.6002; 0.0988 0.2989 0.6001; 0.2390 0.4784 0.5516; 0.7606 0.4660 0.5516; 0.6105 0.7990 0.5514; 0.3892 0.1453 0.5514; 0.0551 0.8121 0.5505; 0.9446 0.1322 0.5505; 0.2644 0.9667 0.5000; 0.8943 0.6452 0.5000; 0.5500 0.3109 0.5000; 0.4497 0.6335 0.5000; 0.1054 0.2991 0.4999; 0.7352 0.9776 0.4999; 0.0552 0.8120 0.4494; 0.9446 0.1322 0.4494; 0.3893 0.1453 0.4485; 0.6105 0.7990 0.4485; 0.7607 0.4660 0.4483; 0.2390 0.4783 0.4483; 0.0989 0.2988 0.3998; 0.9009 0.6454 0.3997; 0.5446 0.3115 0.3981; 0.4552 0.6327 0.3981; 0.7378 0.9775 0.3965; 0.2620 0.9667 0.3965; 0.9241 0.1463 0.3489; 0.0758 0.7980 0.3489; 0.7554 0.4714 0.3462; 0.2446 0.4729 0.3462; 0.3907 0.1525 0.3445; 0.6092 0.7918 0.3445; 0.7545 0.9607 0.2985; 0.2453 0.9836 0.2985; 0.1307 0.3172 0.2979; 0.8692 0.6270 0.2979; 0.9639 0.1219 0.2469; 0.0357 0.8225 0.2469", "Al": "0.9989 0.9724 0.7419; 0.8794 0.7927 0.7031; 0.1197 0.1519 0.7031; 0.9999 0.4722 0.6936; 0.3003 0.8828 0.6568; 0.6992 0.0618 0.6566; 0.6807 0.6320 0.6478; 0.3189 0.3123 0.6478; 0.2131 0.5636 0.6038; 0.7865 0.3808 0.6037; 0.8507 0.8164 0.6019; 0.1491 0.1279 0.6019; 0.2983 0.8822 0.5518; 0.7014 0.0621 0.5517; 0.6642 0.6296 0.5500; 0.3354 0.3148 0.5500; 0.7927 0.3815 0.5000; 0.8421 0.8156 0.5000; 0.2070 0.5628 0.5000; 0.1576 0.1287 0.4999; 0.3355 0.3148 0.4499; 0.6642 0.6296 0.4499; 0.2983 0.8822 0.4482; 0.7014 0.0620 0.4481; 0.1492 0.1279 0.3980; 0.8508 0.8163 0.3980; 0.7866 0.3807 0.3962; 0.2132 0.5635 0.3961; 0.3191 0.3122 0.3521; 0.6808 0.6320 0.3521; 0.6994 0.0616 0.3432; 0.3005 0.8826 0.3432; 0.0000 0.4721 0.3063; 0.1200 0.1518 0.2968; 0.8797 0.7926 0.2968; 0.9998 0.9722 0.2580"}}, "run_times": ["a crystal's r²SCAN+rVV10 relaxation in VASP, with steps from PET-MAD (10 atoms): 394 s on 16 vCPUs (Intel Xeon).", "a search of the faces with the learned potential PET-MAD, 5 runs (90 atoms): 355 to 990 s each on 16 vCPUs (AMD EPYC, Intel Xeon).", "a film's r²SCAN+rVV10 relaxation in VASP, with steps from PET-MAD, 9 runs (90 atoms): 499 to 1,183 s each on 32 vCPUs (AMD EPYC, Intel Xeon).", "relaxations with the learned potential PET-MAD, 4 runs (90 atoms): 56 to 71 s each on 8 vCPUs (AMD EPYC, Intel Xeon).", "a film's single points in VASP, in r²SCAN+rVV10, r²SCAN, PBEsol and the LDA, with Bader's charges by critic2 (90 atoms): 1,006 s on 32 vCPUs (AMD EPYC).", "a film's one-shot HSE06 single point in VASP, after one in r²SCAN+rVV10 (90 atoms): 1,106 s on 32 vCPUs (AMD EPYC).", "a crystal's single points in VASP, in r²SCAN+rVV10, r²SCAN, PBEsol and the LDA, with Bader's charges by critic2, 2 runs (10 atoms): 185 to 403 s each on 8 vCPUs (AMD EPYC).", "a crystal's one-shot HSE06 single point in VASP, after one in r²SCAN+rVV10, 3 runs (10 atoms): 99 to 435 s each on 8 vCPUs (AMD EPYC).", "a crystal's single points in VASP, in r²SCAN+rVV10, r²SCAN, PBEsol and the LDA, with Bader's charges by critic2 (10 atoms): 132 s on 16 vCPUs (AMD EPYC).", "a crystal's r²SCAN+rVV10 relaxation in VASP, with steps from PET-MAD (10 atoms): 409 s on 8 vCPUs (AMD EPYC)."]}